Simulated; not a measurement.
{"formula": "YMnCrO6", "space_group": "P-31c", "property": "orbital make-up of the electronic states", "method": {"name": "r²SCAN+U (U = 1.7 eV on Mn and 1 eV on Cr), with Löwdin's projections of the states", "program": "our DFT code", "known_error": "In our tests on eleven compounds of Cr to Ni, VASP's U, which acts on other orbitals than our DFT code's, gave the d states 1 to 9 points more of the valence edge, in one made the lowest empty state another band's, and moved the d states' centre up by up to 0.4 eV and the anion's p down by up to 0.6 in the five where those were compared, while another choice of orbitals often changes a share by 10 to 60% of itself."}, "notes": ["Our DFT code projects the states on free atoms' orbitals, made orthogonal by Löwdin's method, and our own script averages over energy, so counts and shares are approximate.", "A shell's centre is the mean energy of the middle 80% of its filled states, over all its element's atoms, and its marks are the means around their 10% and 90% points. Its count includes its share of the bonds, so a formally empty shell has one too.", "What a shell has below the lowest energy that is counted, as in the 2s bands of N, O and F, is left out, so its count can be short.", "Energies are from the valence-band top, and states are counted down to −12 eV. A shell may have gaps between its marks, so its centre is a mean and needn't be a level. Weight in a distant band can pull a mark far out, and the centre too.", "The U lowers the filled states of the shell that it acts on and raises the empty ones, so these figures depend on its size.", "The shares of the highest filled and the lowest empty state are means over any states that are degenerate with them. Those within 0.3 eV can differ, since a flatter band nearby can outweigh that state.", "The rest of the states lies in shells that aren't named, such as most elements' outer s, or in no orbital, as between the atoms. Most metals' empty p shells aren't projected on, so their neighbours' counts and shares take in part of that weight.", "The d shell of Y is wide enough to take in part of the neighbours' states, so its weight in the filled states can be too high.", "The remaining notes are on the crystal's structure and ground state.", "In our tests on oxides, the gap in r²SCAN with a U missed measured ones by 0.5 eV on average, and was about as often too wide as too narrow.", "r²SCAN+U can choose the wrong magnetic order, or give one to a crystal that really has none."], "caution": "The crystal's structure or ground state is in some doubt; see the notes after the results.", "structure": {"cell": {"a": 4.909, "c": 9.695}, "sites": [["Y", "2b", 0, 0, 0], ["Mn", "2c", "1/3", "2/3", 0.25], ["Cr", "2d", "2/3", "1/3", 0.25], ["O", "12i", 0.0032, 0.3726, 0.643]], "relaxed_in": "r²SCAN+U (U = 1.7 eV on Mn and 1 eV on Cr)", "starting_structure": "a calculated one from the Open Quantum Materials Database"}, "values": {"filled_shells": {"Y 4d": {"electrons_per_atom": 1.0, "centre_eV": -3.57, "lower_mark_eV": -5.5, "upper_mark_eV": -1.3}, "Mn 3d": {"electrons_per_atom": 4.8, "centre_eV": -4.22, "lower_mark_eV": -6.1, "upper_mark_eV": -1.6}, "Cr 3d": {"electrons_per_atom": 3.8, "centre_eV": -3.96, "lower_mark_eV": -5.7, "upper_mark_eV": -0.9}, "O 2p": {"electrons_per_atom": 4.8, "centre_eV": -3.07, "lower_mark_eV": -5.3, "upper_mark_eV": -1.1}}, "shares_within_0.3_eV_of_the_valence_band_top_percent": {"O 2p": 56, "Cr 3d": 35, "Mn 3d": 4, "Y 4d": 2, "the rest": 4}, "shares_within_0.3_eV_of_the_conduction_band_bottom_percent": {"Cr 3d": 53, "O 2p": 38, "Y 4d": 2, "Mn 3d": 2, "the rest": 5}, "shares_of_the_highest_filled_state_percent": {"O 2p": 61, "Cr 3d": 32, "Mn 3d": 4, "Y 4d": 1, "the rest": 3}, "shares_of_the_lowest_empty_state_percent": {"Cr 3d": 57, "O 2p": 30, "Y 4d": 4, "Mn 3d": 3, "the rest": 6}, "other_spins_edge_below_the_valence_band_top_eV": 0.87, "other_spins_edge_above_the_conduction_band_bottom_eV": 1.28, "top_and_bottom_have_opposite_spins": false}, "ground_state": {"method": "r²SCAN+U", "program": "our DFT code", "energy_above_hull_meV_per_atom": 91, "magnetic_order": "ferromagnetic"}, "notes_on_the_results": {"notes": ["The remaining notes are on the crystal's structure and ground state.", "The electrons with a U may settle in several states, and this is the lowest that a search found in this cell."]}, "run_times": {"this_property": ["Our DFT code, r²SCAN+U single point with density of states (18 atoms, 147 k-points, 1,014-point k-mesh for the density of states, spin-polarised): 39 s on 16 vCPUs (AMD EPYC)."]}}